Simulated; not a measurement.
{"material": "amorphous Ge₂₂In₁₇Te₆₁", "nominal_atomic_percent": {"Ge": 22.0, "In": 17.0, "Te": 61.0}, "how_its_cells_were_made": "A learned potential (a NEP) cooled 6 melts of about 101 atoms (starting temperature 1200 K) at 0.7 K/ps, under 0.3 GPa, and another, PET-MAD, annealed them. VASP, in r²SCAN+rVV10 without spin, then relaxed each glass's atoms and volume at 0 K. The melts were cooled under a load, which was chosen to bring six trial glasses near their measured densities. So fast a quench leaves more disorder than a real glass has, and the composition may really crystallise or unmix.", "remarks": ["Some of these results are doubtful; see the notes after them."], "cell": "Number 4 of 5. One cell's values scatter about the glass's.", "atoms_in_the_cell": {"Ge": 22, "In": 18, "Te": 62}, "structure": {"method": "A learned potential's quench, last relaxed in r²SCAN+rVV10 by our DFT code.", "cubic_cell_side_angstrom": 15.135, "positions_angstrom": {"Ge": [[10.87, 11.0, 3.73], [10.64, 14.31, 3.76], [3.68, 11.08, 2.25], [3.86, 8.78, 7.15], [2.63, 1.67, 7.89], [0.85, 9.21, 5.38], [12.53, 3.58, 4.25], [0.68, 9.35, 1.17], [9.5, 0.1, 13.16], [11.16, 6.58, 11.27], [9.09, 1.14, 10.84], [7.81, 2.29, 3.56], [9.26, 11.72, 15.1], [2.66, 14.12, 5.53], [0.38, 2.02, 5.12], [5.64, 2.82, 7.17], [6.51, 10.15, 3.94], [0.51, 6.87, 4.25], [5.7, 3.6, 0.3], [14.42, 8.31, 11.97], [5.85, 2.0, 11.04], [8.54, 4.69, 4.15]], "In": [[1.16, 12.63, 14.1], [1.95, 1.58, 13.77], [6.07, 5.92, 10.26], [7.99, 8.4, 13.18], [0.67, 11.1, 10.04], [9.02, 8.39, 1.66], [12.37, 9.32, 8.51], [14.01, 14.11, 7.16], [13.5, 4.11, 12.9], [6.46, 13.59, 4.7], [3.73, 9.51, 13.12], [10.38, 12.8, 8.33], [1.07, 5.72, 0.73], [7.58, 12.23, 11.76], [13.49, 0.62, 14.19], [3.91, 13.74, 11.21], [4.85, 5.97, 3.77], [11.89, 6.97, 5.34]], "Te": [[1.58, 7.61, 7.49], [3.27, 4.03, 14.5], [4.07, 13.72, 3.18], [14.15, 7.46, 1.99], [10.28, 1.51, 2.7], [2.91, 8.1, 0.59], [6.44, 5.09, 5.88], [10.24, 3.57, 6.11], [3.76, 3.93, 11.06], [11.57, 13.8, 13.91], [12.6, 3.07, 0.29], [0.53, 5.81, 13.04], [1.89, 8.77, 11.03], [13.19, 9.46, 5.73], [5.87, 1.56, 1.9], [8.82, 7.42, 10.5], [8.14, 14.04, 9.59], [9.75, 10.15, 8.01], [13.16, 10.71, 10.85], [7.38, 3.59, 9.13], [7.05, 10.03, 0.4], [5.99, 8.14, 8.45], [9.72, 10.59, 12.55], [7.46, 13.82, 14.06], [15.12, 1.65, 7.91], [8.6, 12.83, 2.96], [2.25, 4.95, 3.48], [14.91, 3.35, 1.81], [11.42, 5.64, 2.89], [9.48, 6.43, 14.69], [0.61, 11.76, 7.37], [9.17, 2.2, 14.8], [14.18, 5.28, 5.81], [3.82, 11.93, 14.67], [3.23, 4.19, 8.34], [11.31, 9.91, 1.31], [5.46, 7.18, 12.85], [11.07, 4.02, 11.51], [11.17, 14.72, 6.32], [10.13, 6.04, 7.31], [6.46, 5.82, 1.47], [12.53, 12.99, 2.71], [3.72, 11.48, 7.03], [14.88, 1.76, 11.96], [14.56, 10.42, 14.25], [6.55, 11.39, 6.48], [3.19, 1.74, 5.33], [0.67, 14.94, 0.53], [12.58, 13.79, 9.84], [13.24, 6.86, 9.64], [0.14, 14.48, 4.52], [11.6, 1.34, 9.88], [7.49, 0.84, 5.77], [1.11, 13.52, 11.36], [1.04, 11.36, 2.75], [11.9, 7.47, 13.67], [4.19, 8.65, 4.49], [4.62, 0.18, 8.88], [5.13, 11.23, 10.85], [8.46, 8.35, 4.38], [7.25, 3.56, 13.27], [4.44, 0.45, 13.23]]}}, "density": {"method": "The volume that VASP's r²SCAN+rVV10 gave after the learned potential's quench.", "known_error": "It was about 4% under the measured density in 32 chalcogenide glasses and films.", "g_per_cm3": 5.54}, "thermal_conductivity": {"method": "Calculated by the harmonic theory of Allen and Feldman, in r²SCAN+rVV10 without spin, by our plane-wave PAW DFT code. That relaxed the cell's atoms again at its volume, to 0.003 eV/Å, and found its force constants by perturbation theory, at 300 eV and Γ. They were interpolated to 4×4×4 wavevectors. The long-ranged forces of the Born charges are left out in this cell, where the filled and empty levels at that k-point, which may be a defect's, lie within 0.5 eV, and the levels there are smeared by 0.05 eV. A mode's diffusivity sums its couplings to the others by the heat flux, and we gave that sum's delta function a Gaussian's standard deviation of 0.3 meV, which is four spacings of the lower half of the modes. The modes have Bose–Einstein statistics, and the structure is frozen at every temperature. Anharmonicity, the long free paths of sound waves, any electrons' heat and a film's interfaces are left out.", "known_error": "It usually reads low, and it failed its check on changes. For about 35 chalcogenide glasses and films at room temperature, it gave a median of about 0.75 of the measured value, and 0.6 to 1.15 for eight in ten. Most bulk selenides read about 0.7, as did Ge₂Sb₂Te₅, the best-measured film, while one laboratory's films and two Te-rich glasses mostly read high. It followed the changes among bulk Ge–Ga–Se glasses, but among like tellurides it did worse than assuming none. Other temperatures are unchecked, and many such glasses soften or crystallise below 600 K.", "at_300_k_w_per_m_k": 0.141, "along_x_y_and_z_at_300_k_w_per_m_k": [0.145, 0.142, 0.136], "by_temperature_w_per_m_k": {"100 K": 0.133, "150 K": 0.138, "200 K": 0.14, "250 K": 0.141, "300 K": 0.141, "400 K": 0.142, "500 K": 0.142, "600 K": 0.142}}, "notes_on_the_results": {"remarks": ["1 of the 6 melts ended with crystallites or stacked layers, and is left out."]}, "run_times": ["r²SCAN+rVV10 relaxation, perturbation theory and Allen–Feldman sums in our DFT code (102 atoms): 2,888 s on 16 vCPUs (AMD EPYC)."]}